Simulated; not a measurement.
{"conductor": "Ti (hcp)", "space_group": "P6_3/mmc (194)", "shape": "a free-standing (10-10) film with both faces ending in Ti that, as cut, lies 0.85 Å above the next layer", "atoms_in_the_bare_cut's_repeat": "Ti24", "nominal_thickness_nm_at_r²SCAN's_lattice": 3.05, "series": ["The (10-10) films of Ti (hcp) with both faces ending in Ti that, as cut, lies 0.85 Å above the next layer", "Conductors' bare films of about 3 nm in thickness"], "about": "The ballistic conductance counts the channels that are open along the current, with the atoms at rest. It's the most that this perfect periodic structure could pass, with ideal contacts, and isn't a resistivity: a real line conducts far less once it's longer than a mean free path, and roughness can scatter its surface's states most.", "method": "Plane-wave PAW DFT in VASP, in PBEsol and RPBE, at 450 eV, with the datasets Ti_pv, about 15 Å of vacuum and no dipole correction. The structure is r²SCAN's, and in PBEsol and RPBE it's scaled evenly to that method's own bulk volume, without being relaxed again. The self-consistent run, which gives the work function, has a Gaussian smearing of 0.06 eV, and k-points that span 60 Å or more. In its fixed potential we took the bands and their slopes at 160 k-points in PBEsol. Our own script then continued each level linearly across its cell of that mesh, found the chemical potential at 300 K, and averaged the number of open channels over the electrons' energies. The bulk's values are calculated likewise, along the same direction. The nominal thickness is that of a layer that holds the conductor's atoms at the bulk's mean volume for an atom. The excess energy is at 0 K, over as much of the bulk crystal as its atoms make. 1 fΩ m² is 10⁻¹⁵ Ω m², and one quantum is 77.5 µS.", "structure_found_by": "It's a flat cut through the crystal. It keeps r²SCAN's bulk lattice along its plane, in the shortest repeat. PBEsol relaxed all its atoms, both as cut and from a shaken start with no symmetry. The shaken one ended no lower, to within 8 meV, so r²SCAN then relaxed the other. Longer repeats and other packings weren't searched, so it needn't be the lowest form, and a real film might reconstruct or break up. r²SCAN's relaxation has 0.1 eV of smearing, and k-points that span 40 Å or more. With those it also tried a start with parallel moments and one with mixed signs. The cell is 0.184 eV lower with moments, so it was relaxed again with them, and the other methods start from those. Each method's final run also started from larger moments, whose state is taken, with no further relaxation, if it's over 3 meV lower. Another magnetic order may be lower still.", "tests": "Our sums gave free electrons' exact conductance within 1% in one, two and three dimensions, but they can miscount at a node or a small gap, usually upwards, unless the mesh there is very fine. Several metals' bulk conductances are within about 1% of those that a second code, our DFT code, gave by another method, and CoSi's and CuAl2's within 3%. A finer mesh moved most tested bulks' by at most about 1%. In seven films, of Cu, Ru, Mo, NiAl, MoP, CoSi and NbAs, a cutoff of 600 eV, 5 Å more vacuum, denser k-points or a finer mesh for the bands moved r²SCAN's conductance by at most 1.1%, its excess energy by 0.4% and its work function by 0.03 eV (0.7%). ", "lab_check": "The conductance hasn't been checked against measurements. The work functions missed our check, on 24 clean faces of ten elements, in films of 1.5 nm or more, against Derry, Kern and Worth's recommended values (as arXiv:1902.07811 quotes them). On average r²SCAN's were 0.28 eV (5.9%) off, PBEsol's 0.20 eV (4.2%) and RPBE's 0.41 eV (8.7%), mostly too low, where our mark was 5%. Their changes between faces were 38 to 43% off, against a mark of 35%, though about 89% had the right sign.", "doubts": ["Some of these results are doubtful; see the notes after them."], "results": {"r²SCAN": {"no_result": "A run in r²SCAN gave no result, as it passed its time limit."}, "PBEsol": {"lengths_scaled_by": 0.9885, "ballistic_conductance_along": {"[1-210]": {"in_quanta_of_2e2_over_h_per_nm_of_width": 24.6, "per_area_of_the_cross_section_per_fOhm_m2": 0.631, "the_bulk's_per_fOhm_m2": 0.653, "over_the_bulk's": 0.967, "quanta_with_the_chemical_potential_shifted_by_eV": {"-0.2": 21.3, "-0.1": 23.6, "+0.1": 29.6, "+0.2": 38.0}, "percent_in_the_up_spin": 55, "conductivity_over_the_bulk's_if_all_states_had_one_lifetime": 0.798}, "[0001]": {"in_quanta_of_2e2_over_h_per_nm_of_width": 22.6, "per_area_of_the_cross_section_per_fOhm_m2": 0.58, "the_bulk's_per_fOhm_m2": 0.739, "over_the_bulk's": 0.785, "quanta_with_the_chemical_potential_shifted_by_eV": {"-0.2": 17.3, "-0.1": 20.1, "+0.1": 28.0, "+0.2": 32.4}, "percent_in_the_up_spin": 51, "conductivity_over_the_bulk's_if_all_states_had_one_lifetime": 0.576}}, "density_of_states_at_the_chemical_potential_per_eV_and_atom_of_the_conductor": 1.09, "the_bulk's_density_of_states": 0.924, "work_function_eV": 3.96, "excess_energy_eV_per_atom": 0.154, "excess_energy_per_nominal_surface_J_m2": 2.22, "moments_in_the_atoms'_spheres_muB": {"least": -0.02, "most": 0.26, "sum": 0.84}}, "RPBE": {"lengths_scaled_by": 1.0106, "ballistic_conductance_along": {"[1-210]": {"in_quanta_of_2e2_over_h_per_nm_of_width": 23.4, "per_area_of_the_cross_section_per_fOhm_m2": 0.588, "the_bulk's_per_fOhm_m2": 0.62, "over_the_bulk's": 0.949, "quanta_with_the_chemical_potential_shifted_by_eV": {"-0.2": 22.8, "-0.1": 23.0, "+0.1": 27.2, "+0.2": 35.4}, "percent_in_the_up_spin": 54, "conductivity_over_the_bulk's_if_all_states_had_one_lifetime": 0.826}, "[0001]": {"in_quanta_of_2e2_over_h_per_nm_of_width": 21.6, "per_area_of_the_cross_section_per_fOhm_m2": 0.542, "the_bulk's_per_fOhm_m2": 0.69, "over_the_bulk's": 0.786, "quanta_with_the_chemical_potential_shifted_by_eV": {"-0.2": 17.9, "-0.1": 19.2, "+0.1": 26.9, "+0.2": 31.8}, "percent_in_the_up_spin": 52, "conductivity_over_the_bulk's_if_all_states_had_one_lifetime": 0.605}}, "density_of_states_at_the_chemical_potential_per_eV_and_atom_of_the_conductor": 1.05, "the_bulk's_density_of_states": 0.956, "work_function_eV": 3.75, "excess_energy_eV_per_atom": 0.135, "excess_energy_per_nominal_surface_J_m2": 1.87, "moments_in_the_atoms'_spheres_muB": {"least": -0.06, "most": 0.4, "sum": 1.24}}}, "agreement_on_the_conductance_per_area": {"[1-210]": {"range_across_methods_as_percent_of_their_mean": 7, "it_is": "below the bulk's in every method"}, "[0001]": {"range_across_methods_as_percent_of_their_mean": 7, "it_is": "below the bulk's in every method"}}, "inside_the_film": {"about": "In r²SCAN.", "layers": 24, "spacings_of_the_top_layers_in_the_bulk_and_here_A": [[0.847, 0.805], [1.695, 1.621], [0.847, 0.867]]}, "structure_in_r²SCAN": {"repeat_A": [[2.9357, 0.0, 0.0], [0.0, 4.6383, 0.0]], "currents'_directions": {"[1-210]": [1.0, 0.0, 0.0], "[0001]": [0.0, 1.0, 0.0]}, "atoms_A": [["Ti", 0.0, 5.798, 7.596], ["Ti", 1.468, 3.479, 8.4], ["Ti", 1.468, 5.798, 10.021], ["Ti", 0.0, 3.479, 10.888], ["Ti", 0.0, 5.798, 12.571], ["Ti", 1.468, 3.479, 13.427], ["Ti", 1.468, 5.798, 15.122], ["Ti", 0.0, 3.479, 15.971], ["Ti", 0.0, 5.798, 17.661], ["Ti", 1.468, 3.479, 18.509], ["Ti", 1.468, 5.798, 20.202], ["Ti", 0.0, 3.479, 21.052], ["Ti", 0.0, 5.798, 22.748], ["Ti", 1.468, 3.479, 23.598], ["Ti", 1.468, 5.798, 25.291], ["Ti", 0.0, 3.479, 26.139], ["Ti", 0.0, 5.798, 27.829], ["Ti", 1.468, 3.479, 28.678], ["Ti", 1.468, 5.798, 30.373], ["Ti", 0.0, 3.479, 31.229], ["Ti", 0.0, 5.798, 32.912], ["Ti", 1.468, 3.479, 33.779], ["Ti", 1.468, 5.798, 35.4], ["Ti", 0.0, 3.479, 36.204]], "their_moments_muB": [1.06, 0.17, 0.06, -0.17, 0.04, 0.02, -0.01, 0.0, 0.0, -0.01, 0.0, 0.0, 0.0, 0.0, -0.01, 0.0, 0.0, -0.01, 0.02, 0.04, -0.17, 0.06, 0.17, 1.06]}, "notes_on_the_results": {"doubts": ["It has moments in r²SCAN, unlike the bulk in these runs. r²SCAN tends to overestimate a metal's moments, so they may be too large or spurious."]}, "run_times": ["r²SCAN relaxation of a bulk crystal, in VASP, 2 runs (2 atoms): 20 to 37 s each on 16 vCPUs (Intel Xeon).", "r²SCAN bands of a bulk crystal, in VASP (2 atoms): 178 s on 16 vCPUs (AMD EPYC).", "PBEsol relaxation of a bulk crystal, in VASP, 2 runs (2 atoms): 11 to 24 s each on 16 vCPUs (AMD EPYC, Intel Xeon).", "PBEsol bands of a bulk crystal, in VASP (2 atoms): 70 s on 16 vCPUs (AMD EPYC).", "RPBE relaxation of a bulk crystal, in VASP, 2 runs (2 atoms): 8 to 22 s each on 16 vCPUs (AMD EPYC, Intel Xeon).", "RPBE bands of a bulk crystal, in VASP (2 atoms): 111 s on 16 vCPUs (Intel Xeon).", "PBEsol relaxation of a film, in VASP, 2 runs (24 atoms): 2,908 to 4,769 s each on 32 vCPUs (AMD EPYC).", "r²SCAN relaxation of a film, in VASP, 2 runs (24 atoms): 5,558 to 11,052 s each on 32 vCPUs (Intel Xeon).", "r²SCAN single point of a film, in VASP, 3 runs (24 atoms): 7,206 to 11,959 s each on 32 vCPUs (AMD EPYC, Intel Xeon).", "single point or bands in VASP, with no result as it passed its time limit, 2 runs: 60,004 s each on 32 vCPUs (AMD EPYC).", "r²SCAN single point of a bulk crystal, in VASP (2 atoms): 107 s on 16 vCPUs (Intel Xeon).", "PBEsol bands of a film, in VASP (24 atoms): 5,228 s on 32 vCPUs (AMD EPYC).", "PBEsol single point of a film, in VASP (24 atoms): 2,741 s on 32 vCPUs (AMD EPYC).", "PBEsol single point of a bulk crystal, in VASP (2 atoms): 82 s on 16 vCPUs (AMD EPYC).", "RPBE bands of a film, in VASP (24 atoms): 4,816 s on 32 vCPUs (Intel Xeon).", "RPBE single point of a film, in VASP (24 atoms): 2,656 s on 32 vCPUs (Intel Xeon).", "RPBE single point of a bulk crystal, in VASP (2 atoms): 50 s on 16 vCPUs (AMD EPYC)."]}